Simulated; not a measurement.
{"formula": "Ra2YUO6", "space_group": "I4/m", "property": "refractive index and optical absorption", "method": {"name": "r²SCAN+U by independent particles, moved to HSE06's gap, without excitons, local fields, phonons or spin–orbit coupling", "program": "dft", "known_error": "We have no test on magnets, and in our tests on 54 other crystals with direct gaps over 1.2 eV, it missed the refractive index measured below the gap by 3% on average."}, "notes": ["In a magnet one shift for all transitions is crude, and those within an ion's own shell, which colour many such crystals, are missing. With uranium, spin–orbit coupling could lower the edge by anything from almost nothing to about 1.2 eV, and no value from this spectrum is corrected for that. If p, d or f levels of uranium form a band edge, spin–orbit coupling mixes them, which can brighten a weak or forbidden transition, though not one that parity forbids. r²SCAN+U misplaces the f levels of uranium, so the transitions from or to them are unreliable.", "Spin–orbit coupling, which is left out, splits a partly filled f shell, and may change the gap and this spectrum markedly.", "The onsets share the error of HSE06's gap. We have no test on such magnets, and in our tests on four magnetic dioxides of actinides HSE06 missed the measured gap by 0.3 eV on average.", "The remaining notes are on the crystal's structure and ground state.", "Nearly all the compounds of Ra from which the hull is built are copies of like elements' compounds, so a missing competing phase is likelier than usual.", "The ground state's moments on uranium are the spins alone, without the orbital moments that spin–orbit coupling brings. The real moments on uranium, and their order, may be quite different, or they may vanish.", "In our tests on UO₂, CeO₂ and CeF₃, the gap in r²SCAN+U was about 1 to 3 eV too narrow (against the measured gaps in Chen and Kaltsoyannis, J. Phys. Chem. C 126, 11426, 2022; Lukens et al., Chemical Science, 2023; and Itoh et al., Journal of Luminescence, 2009).", "With spin–orbit coupling a gap in r²SCAN+U is usually too narrow, so it needn't be nearer the real one than the gap without.", "r²SCAN+U can choose the wrong magnetic order, or give one to a crystal that really has none."], "caution": "The crystal's structure or ground state is in some doubt; see the notes after the results.", "structure": {"cell": {"a": 6.212, "c": 8.85}, "sites": [["Ra", "4d", 0, 0.5, 0.25], ["Y", "2a", 0, 0, 0], ["U", "2b", 0, 0, 0.5], ["O", "4e", 0, 0, 0.2557], ["O", "8h", 0.2253, 0.2865, 0]], "relaxed_in": "r²SCAN+U (U = 1 eV on uranium)", "starting_structure": "a guess, made by putting other elements into another crystal's structure, with its cell estimated from like compounds, by learned potentials and a fit to DFT's volumes"}, "values": {"refractive_index_at_long_wavelengths": 1.99, "electronic_permittivity": 3.96, "refractive_index_at_589_nm": 2.03, "refractive_index_at_589_nm_by_polarisation": {"across c": 2.02, "along c": 2.03}, "birefringence_at_long_wavelengths": 0.007, "birefringence_at_589_nm": 0.007, "abbe_number": 40, "onset_of_direct_absorption_at_1_per_μm_eV": 5.51, "onset_above_band_gap_eV": 1.46, "onset_of_direct_absorption_at_10_per_μm_eV": 5.65, "direct_absorption_at_589_nm_per_μm": 0, "efficiency_of_an_ideal_solar_cell_0.5_μm_thick_by_direct_absorption_percent": 0.0}, "ground_state": {"method": "r²SCAN+U", "program": "dft", "energy_above_hull_meV_per_atom": 0, "magnetic_order": "antiferromagnetic", "kind_of_order_is_decided_in_this_method": false}, "notes_on_the_results": {"notes": ["Every transition is moved up by 1.21 eV, which makes the least direct gap 4.06 eV, as in HSE06. That is also its band gap, to within 0.02 eV.", "The transition across r²SCAN+U's least direct gap is forbidden or nearly so: its Kane energy 2|p|²/m is under 0.01 eV. No transition at that point up to 3.0 eV higher has a mean Kane energy of 1 eV.", "Direct absorption that is under 1 per μm, but can still matter in a thick piece, begins at the least direct gap of 4.06 eV.", "The polarisations' onsets lie close together: their spread, from where one reaches 1 per μm to where all do, is 0.02 eV.", "Up to 11 eV, the mean ε₂, smoothed by 0.1 eV, has peaks of 3.1 at 6.1 eV, 7.6 at 8.8 eV and 3.8 at 10.7 eV.", "The remaining notes are on the crystal's structure and ground state.", "The magnetic order is undecided, since the lowest states are too close to rank with confidence.", "The gap depends on the order: in r²SCAN+U and on the same k-points, another state, with a net moment of 1.0 μB per formula unit, has a gap that is 0.06 eV narrower."]}, "run_times": {"this_property": ["HSE06 single point with band energies, 2 runs (20 atoms, 18 k-points, bands at 7 k-points, spin-polarised): 10 to 11 min each on 32 vCPUs (Intel Xeon).", "PBEsol+U single point, 2 runs (20 atoms, 12 k-points, spin-polarised): 17 to 19 s each on 4 vCPUs (Intel Xeon).", "PBEsol+U search for the lowest filling of the orbitals (20 atoms, 12 k-points, spin-polarised, light settings): 55 s on 4 vCPUs (Intel Xeon).", "r²SCAN+U single point with independent-particle optics, 2 runs (20 atoms, 108 k-points, spin-polarised): 54 s (1 k-point for the optics, 88 empty bands) and 22 min (123 empty bands, k·p interpolation between the k-points) on 16 vCPUs.", "Together these used 18 vCPU-hours."]}}